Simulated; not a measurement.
{"formula": "As4Te3", "space_group": "R-3m", "property": "optical response and colour of a metal", "method": {"name": "r²SCAN+rVV10", "program": "dft", "known_error": "In our tests on 21 metals, its reflectance near 633 nm missed the measured one by 4 percentage points in the median, but by 19 to 28 in copper, TiN and AuAl₂, and in an earlier test by 38 in VN."}, "notes": ["The spectrum is that of independent particles, without local fields or spin–orbit coupling. The free electrons' damping isn't calculated, but taken as 0.1 eV. The transitions between bands are smeared by 0.1 eV, and their lifetimes, which would smooth peaks and dips, are left out.", "A reflectance is a flat surface's at normal incidence, and the colour is that of its mirror reflection in daylight. They and ε are means over polarisations. The film is free-standing and has that mean ε, and the sunlight is AM1.5G. The sphere is far smaller than the wavelength, and a value for a range is a mean over photon energy.", "Local fields would change ε most for light polarised perpendicular to its layers."], "caution": "Some of these results are doubtful; see the notes after them.", "structure": {"cell": {"a": 3.972, "c": 79.971}, "sites": [["As", "6c", 0, 0, 0.0282], ["As", "6c", 0, 0, 0.2538], ["As", "6c", 0, 0, 0.3203], ["As", "6c", 0, 0, 0.4599], ["Te", "6c", 0, 0, 0.1031], ["Te", "6c", 0, 0, 0.1866], ["Te", "6c", 0, 0, 0.3927]], "relaxed_in": "r²SCAN+rVV10", "starting_structure": "a guess, made by putting other elements into another crystal's structure, and relaxing or resizing it with learned potentials"}, "values": {"unscreened_plasma_energy_of_free_electrons_eV": null, "polarisation_of_plasmon_and_onset": "none, as they are those of the mean ε", "lowest_plasmon_eV": null, "interband_onset_eV": null, "reflectance_percent": {"450 nm": 79, "550 nm": 76, "633 nm": 72, "650 nm": 72}, "permittivity_at_633_nm": {"ε1": -7.5, "ε2": 56}, "interband_ε2": {"0.5 eV": 36, "0.75 eV": 50, "1 eV": 61, "1.25 eV": 64, "1.5 eV": 76, "2 eV": 56, "3 eV": 14, "5 eV": 3.5}, "plasmonic_quality_−ε1/ε2_at_633_nm": 0.13, "colour_CIELAB": {"L*": 90, "a*": -2, "b*": -3, "C*": 3}, "sunlight_absorbed_by_an_opaque_piece_percent": 28, "daylight_through_a_10_nm_film_percent": 6, "width_of_hyperbolic_range_eV": 0.0, "absorption_of_a_small_sphere_in_water_um2_per_um3": {"400 to 700 nm": 5.9, "700 to 1350 nm": 1.6}, "mean_interband_ε2_from_800_to_2500_nm": 59}, "ground_state": {"method": "r²SCAN+rVV10", "program": "dft", "energy_above_hull_meV_per_atom": 42, "magnetic_order": "none"}, "notes_on_the_results": {"notes": ["In this method it is a semimetal, whose few free carriers depend on how the Fermi level is smeared. Their plasma energy comes out about 1.0 eV (1.1 across c and 0.6 along c), which is too rough to count as a value, and the plasmon gets none either.", "Up to 8 eV, the mean ε₂ of the transitions between bands has local peaks of 77 at 1.5 eV and 4.0 at 6.0 eV. It is already over 1 at 0.3 eV, the lowest energy that is looked at, so no onset is given.", "At 633 nm, by axis, ε is −19 + 48i across c and 15 + 72i along c. Depending on the polarisation, it reflects 73% across c and 70% along c, a contrast of 4 points by the unrounded values.", "The absorption of a small sphere of it in water has no strong, clear peak between 0.5 and 5 eV, but rises to 147 μm² per μm³ by 5 eV. The sphere's plasmon needs ε₁ near −3.5 and a small ε₂.", "From 7.12 eV to 7.72 eV, ε₁ is negative for one polarisation and positive for another, and that is the widest of several such stretches. But to count as hyperbolic it has to be larger in size than ε₂ in both, and no such range is 0.05 eV wide. Within that stretch it comes nearest at 7.24 eV, where ε is −1.0 + 3.6i across c and 0.33 + 3.2i along c."]}, "run_times": {"this_property": ["r²SCAN+rVV10 single point with independent-particle optics (14 atoms, 256 k-points, 100 empty bands): 21 min on 16 vCPUs (AMD EPYC)."]}}